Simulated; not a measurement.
{"formula": "La2HfIn9", "space_group": "P4/mmm", "property": "pair of antisites", "of": {"defect": "Hf and La on each other's sites", "charge": 0}, "method": {"name": "r²SCAN supercell, relaxed in a fixed cell", "program": "dft", "known_error": "It wasn't checked against measurement; in our tests larger cells changed it by up to 0.52 eV, and may change it by more where the two atoms aren't neighbours or leave their sites."}, "notes": ["Two nearby atoms of unlike elements, from among Hf, In and La, were exchanged in a supercell of 48 atoms that repeats every 9.4 Å, and all atoms were relaxed in the fixed cell.", "An element's sites are numbered in the order in which the structure lists them.", "The values leave out spin–orbit coupling."], "structure": {"cell": {"a": 4.684, "c": 13.886}, "sites": [["La", "2g", 0, 0, 0.3236], ["Hf", "1a", 0, 0, 0], ["In", "1c", 0.5, 0.5, 0], ["In", "2e", 0, 0.5, 0.5], ["In", "2h", 0.5, 0.5, 0.33], ["In", "4i", 0, 0.5, 0.1524]], "relaxed_in": "r²SCAN", "starting_structure": "a calculated one, made by putting other elements into a structure from the Materials Project or the Crystallography Open Database and relaxing it with the learned potential PET-OMat"}, "values": {"energy_to_exchange_two_nearby_atoms_eV": 0.41}, "ground_state": {"method": "r²SCAN", "program": "dft", "energy_above_hull_meV_per_atom": 32, "magnetic_order": "none"}, "notes_on_the_results": {"notes": ["The cheapest pair is Hf–La (4.49 Å), whose exchange takes 0.41 eV.", "The mean distance to the atoms that were nearest to each site goes from 3.21 to 3.30 Å with La on Hf's site (12 In) and from 3.35 to 3.25 Å with Hf on La's site (12 In).", "A learned potential (PET-OMat) gave DFT its first guesses, and found no other low minimum by pushing the atoms around this pair, leaving aside any in which it goes back. Also relaxed: Hf–In1 (3.31 Å), 0.74 eV higher. That comparison is only on the relaxation's coarser k-points. Further pairs were relaxed only with that potential, which puts Hf–In4 (3.16 Å), In4–La (3.34 Å), Hf–In3 (5.65 Å) and 4 more higher, though it can misrank them."]}, "run_times": {"this_property": ["The learned potential PET-OMat, relaxations of a supercell with an antisite pair (48 atoms, 9 defect positions): 26 s on 16 vCPUs (AMD EPYC).", "r²SCAN relaxation in a fixed cell, 3 runs (48 atoms, 18 k-points): from 33 s to 53 s (both of those: 5 steps) on 16 vCPUs, summing to 2.0 min.", "r²SCAN single point, 2 runs (12 atoms): 12 s (72 k-points) and 42 s (432 k-points) on 4 vCPUs.", "r²SCAN single point, 2 runs (48 atoms, 108 k-points): 72 to 76 s each on 16 vCPUs (AMD EPYC).", "Together these used 82 vCPU-minutes.", "Its runs, timed or not, include those on the perfect crystal."]}}